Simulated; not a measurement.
{"formula": "MgCd3O4", "space_group": "P-43m", "property": "infrared spectrum", "method": {"name": "r²SCAN, from the harmonic vibrations at Γ and the Born charges", "program": "dft", "known_error": "In our tests of r²SCAN on 200 measured infrared and Raman lines of 41 crystals, half of the frequencies were within 1.6% and nine in ten within 7%, soft ones worst, but no intensity was compared with a measurement."}, "notes": ["By symmetry, the optical modes are A1 + E, seen in Raman spectra alone; 4T2, seen in both Raman and infrared spectra; and 2T1, seen in neither.", "Only a few kinds of bond are examined in naming a mode's motion, so it may also stretch others.", "The lines are at their harmonic, transverse frequencies. Stability away from Γ wasn't calculated. Intensities are areas, averaged over directions and for a mole of the formula as it's written. A relative one has the largest as 100, and is null where symmetry forbids the line. Only the main shares of the kinetic energy are given.", "The remaining notes are on the crystal's structure and ground state.", "The gap of an oxide of Zn, Cd, In or tetravalent Sn in r²SCAN is often half the real one."], "caution": "The crystal's structure or ground state is in some doubt; see the notes after the results.", "structure": {"cell": {"a": 4.938}, "sites": [["Mg", "1a", 0, 0, 0], ["Cd", "3c", 0, 0.5, 0.5], ["O", "4e", 0.2315, 0.2315, 0.2315]], "relaxed_in": "r²SCAN", "starting_structure": "a calculated one from the Alexandria database"}, "values": {"infrared_active_lines": 4, "strongest_line_cm-1": 374, "its_intensity_km_per_mol": 2623, "total_intensity_km_per_mol": 4227, "highest_polar_longitudinal_frequency_cm-1": 554, "lines": [{"frequency_cm-1": 80, "symmetry": "T1", "relative_intensity": null, "raman_active": false, "kinetic_energy": "Cd 92%"}, {"frequency_cm-1": 111, "symmetry": "T2", "relative_intensity": 1, "raman_active": true, "kinetic_energy": "Cd 81%"}, {"frequency_cm-1": 271, "symmetry": "T2", "relative_intensity": 20, "raman_active": true, "kinetic_energy": "Mg 38%, Cd 33%, O 29%"}, {"frequency_cm-1": 374, "symmetry": "T2", "relative_intensity": 100, "raman_active": true, "kinetic_energy": "O 84%"}, {"frequency_cm-1": 408, "symmetry": "T1", "relative_intensity": null, "raman_active": false, "kinetic_energy": "O 92%"}, {"frequency_cm-1": 480, "symmetry": "E", "relative_intensity": null, "raman_active": true, "kinetic_energy": "O 100%"}, {"frequency_cm-1": 494, "symmetry": "T2", "relative_intensity": 40, "raman_active": true, "kinetic_energy": "O 63%, Mg 37%", "motion": "stretches Mg–O"}, {"frequency_cm-1": 504, "symmetry": "A1", "relative_intensity": null, "raman_active": true, "kinetic_energy": "O 100%", "motion": "stretches Mg–O"}]}, "ground_state": {"method": "r²SCAN", "program": "dft", "energy_above_hull_meV_per_atom": 110, "magnetic_order": "none"}, "notes_on_the_results": {"notes": ["The Born charges, as means over directions and each element's atoms, are 1.83 for Mg, 2.27 for Cd and −2.16 for O. A flat surface's strongest phonon polariton, at which the permittivity is −1, lies at 540 cm⁻¹.", "The remaining notes are on the crystal's structure and ground state.", "Another structure of this formula, one built by analogy with a form of CaCd₃O₄, in space group Cmmm, lies 49 meV per atom below the crystal."]}, "run_times": {"this_property": ["r²SCAN DFPT Γ-point phonons, permittivity and Born charges with their ground state (8 atoms, 256 k-points, further k-points of its own for the field's response): 47 s on 16 vCPUs (AMD EPYC)."]}}